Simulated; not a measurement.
{"formula": "Y4Ag2AuGa", "space_group": "R-3m", "property": "orbital make-up of the electronic states", "method": {"name": "r²SCAN, with Löwdin's projections of the states", "program": "our DFT code", "known_error": "In our tests on 61 crystals, our DFT code and VASP agreed within 0.05 eV on a centre and 1 point on a share nine times in ten, but another choice of orbitals often changes a share by 10 to 60% of itself, and typically moves a centre by 0.1 eV, or by 0.3 for an early metal's d and 0.7 for a metal's p."}, "notes": ["Our DFT code projects the states on free atoms' orbitals, made orthogonal by Löwdin's method, and our own script averages over energy, so counts and shares are approximate.", "A shell's centre is the mean energy of the middle 80% of its filled states, over all its element's atoms, and its marks are the means around their 10% and 90% points. Its count includes its share of the bonds, so a formally empty shell has one too.", "Energies are from the Fermi level, and states are counted down to −12 eV, or −17 for Y 4d, Ga 4s and Ga 4p. A shell may have gaps between its marks, so its centre is a mean and needn't be a level. Weight in a distant band can pull a mark far out, and the centre too.", "Densities of states are of both spins, and are converged to about 5%, except beside narrow peaks and in dips. Those at the Fermi level are averaged over about 0.1 eV, so beside a steep edge they take in its tail.", "The rest of the states lies in shells that aren't named, such as most elements' outer s, or in no orbital, as between the atoms. Most metals' empty p shells aren't projected on, so their neighbours' counts and shares take in part of that weight.", "The d shell of Y is wide enough to take in part of the neighbours' states, so its weight in the filled states and at the Fermi level can be too high.", "These states are calculated without spin–orbit coupling, which would split Au 5d."], "values": {"filled_shells": {"Y 4d": {"electrons_per_atom": 2.1, "centre_eV": -2.18, "lower_mark_eV": -5.5, "upper_mark_eV": -0.3}, "Ag 4d": {"electrons_per_atom": 9.7, "centre_eV": -5.29, "lower_mark_eV": -5.6, "upper_mark_eV": -4.7}, "Au 5d": {"electrons_per_atom": 9.5, "centre_eV": -5.05, "lower_mark_eV": -5.5, "upper_mark_eV": -4.4}, "Ga 4s": {"electrons_per_atom": 1.2, "centre_eV": -6.33, "lower_mark_eV": -7.2, "upper_mark_eV": -3.7}, "Ga 4p": {"electrons_per_atom": 2.7, "centre_eV": -1.84, "lower_mark_eV": -4.3, "upper_mark_eV": -0.5}}, "states_at_the_fermi_level_per_eV_per_atom": 0.64, "mean_states_per_eV_per_atom_in_ranges_from_the_fermi_level": {"−1.5 to 0 eV": 0.6, "−0.3 to 0 eV": 0.64, "0 to 0.3 eV": 0.66, "0 to 1.5 eV": 0.8}, "shares_at_the_fermi_level_percent": {"Y 4d": 64, "Ga 4p": 10, "Ag 4d": 3, "Au 5d": 1, "the rest": 22}, "states_at_the_fermi_level_per_eV_per_atom_of_its_element": {"Y 4d": 0.82, "Ag 4d": 0.073, "Au 5d": 0.058, "Ga 4s": 0.022, "Ga 4p": 0.52}}, "structure": {"cell": {"a": 5.088, "c": 25.018}, "sites": [["Y", "6c", 0, 0, 0.1241], ["Y", "6c", 0, 0, 0.3741], ["Ag", "6c", 0, 0, 0.2476], ["Au", "3a", 0, 0, 0], ["Ga", "3b", 0, 0, 0.5]], "relaxed_in": "r²SCAN", "starting_structure": "a calculated one from the Alexandria database"}, "ground_state": {"method": "r²SCAN", "program": "our DFT code", "energy_above_hull_meV_per_atom": 21, "magnetic_order": "none"}, "notes_on_the_results": {"notes": ["Within 1.5 eV of the Fermi level the density of states, per eV and atom and averaged over about 0.1 eV, is highest (1.19) at +1.40 eV. Within 1.5 eV of the Fermi level it is lowest (0.29) at +1.00 eV."]}, "run_times": {"this_property": ["Our DFT code, r²SCAN single point with density of states (8 atoms, 8×8×8 k-mesh, 15×15×15 k-mesh for the density of states): 26 s on 16 vCPUs (AMD EPYC)."]}}